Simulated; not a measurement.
{"material": "Fm-3m CoSi₂(111) on P4/mbm Ta₃B₂(100)", "family": "joints between two conductors", "design": {"substrate": "Ta3B2", "film": "CoSi2", "fit": 1}, "method": "One abrupt interface between two stoichiometric slabs in vacuum, at 0 K, with the film strained to the substrate. Indices are on the axes of each space group's standard setting. Each crystal was relaxed beforehand in r²SCAN+rVV10 in VASP. The learned potential PET-MAD ranked its faces and endings, and with D3 chose the arrangement, and but for magnetic metals and some other magnets set the film's thinning and inner displacements and each slab's far face, which DFT holds as they are. r²SCAN+rVV10 in our DFT code (PAW, 480 eV, dipole correction) relaxed up to 6 Å on each side of the interface, and the same atoms of each slab alone, for up to three pairs of endings. The values are those of the pair with the highest work of separation less the cost of its two cuts, which is the potential's less what the bare slabs gain in DFT.", "check_against_measurements": {"summary": "The works were compared with published values for 30 pairs. The 6 pairs of solid elements, whose values rest on estimated surface energies, were 0.27 J/m² off (root mean square), but the 24 of a metal on a carbide, nitride or boride, mostly measured as liquid drops and then raised by 28% (the median by which the solid metals' calculated surface energies exceed their liquids' measured surface tensions), were 1.3 J/m² too high on average, and their differences hardly beat predicting none (1.15 against 1.26 J/m²). The work functions of 41 faces, nearly all of elements, were 0.31 eV off, and 0.11 eV too low on average. Works between other compounds, and the distance, are unchecked. About a fifth of the library was added after this comparison: most of its magnets, ordered alloys and semimetals, every crystal of over 24 atoms, and those with Pr, Nd or a noble gas.", "properties": {"work of separation": {"bar": "missed, with an error in a change of 1.18 J/m², against a bar of 0.45 and 1.44 for predicting no change", "least_change_taken_as_resolved": "1.45 J/m²"}, "contact potential": {"bar": "missed, with an error in a change of 0.41 eV, against a bar of 0.30 and 0.82 for predicting no change", "least_change_taken_as_resolved": "0.45 eV"}}}, "warnings": ["Nothing tests how far the two crystals would react in time, or whether this interface could be grown. Other faces, endings or oxygen contents can give very different values."], "caution": "Some of these results are doubtful; see the notes after them.", "substrate": {"formula": "Ta3B2", "space_group": "P4/mbm", "lattice_lengths_A": [6.169, 6.169, 3.28], "face": "(100)", "cells_in_the_ending": 1, "outer_planes_before_relaxing": "Ta, B at 0.7 Å, Ta at 1.1 Å, Ta at 2.0 Å", "on_the_relaxed_bare_face": "each element's outermost atom lies at a depth of 0.0 Å for Ta and 0.8 Å for B", "bare_work_function_eV": 3.6}, "film": {"formula": "CoSi2", "space_group": "Fm-3m", "lattice_lengths_A": [5.308, 5.308, 5.308], "face": "(111)", "cells_in_the_ending": 1, "outer_planes_before_relaxing": "Si, Co at 0.8 Å, Si at 1.5 Å", "on_the_relaxed_bare_face": "each element's outermost atom lies at a depth of 0.0 Å for Si and 0.7 Å for Co", "note": "The lattice lengths are the unstrained crystal's, and the bare levels the strained film's.", "bare_work_function_eV": 5.23}, "fit": "10 cells of CoSi₂(111) on 6 of Ta₃B₂(100), with [1-21] along [001], in 121.4 Å² and 240 atoms; the film is strained by +0.9% and −1.4% in the plane and +0.4% along its normal", "values": {"work_of_separation_J_per_m2": 4.75, "shortest_distance_across_A": 2.01, "contact_potential_eV": 1.64}, "standard_errors": {}, "definitions": {"work_of_separation_J_per_m2": "The energy to part the interface into two relaxed slabs, with the film still strained.", "shortest_distance_across_A": "The shortest distance between an atom of the substrate and one of the film.", "contact_potential_eV": "The film's work function less the substrate's, on the bare faces that join."}, "search": ["the learned potential PET-MAD, with D3's dispersion, relaxed 30 placings of 3 pairs of endings, and has a work of separation of 4.80 J/m² for this one", "Ta₃B₂ ends, before relaxing and in one cell of its face, in Ta, B at 0.7 Å, Ta at 1.1 Å, Ta at 2.0 Å", "CoSi₂ ends, before relaxing and in one cell of its face, in Si, Co at 0.8 Å, Si at 1.5 Å"], "other_endings": ["in the same DFT with Ta₃B₂ ending in Ta, B at 0.4 Å, Ta at 1.1 Å, B at 1.8 Å, which ranks 0.65 J/m² behind: contact potential +0.99 eV and work of separation 3.83 J/m², with a bare work function of 4.24 eV for Ta₃B₂ and Si–B nearest across (its joined cell's furthest atom, of Si, moved 0.46 Å)", "in the same DFT with Ta₃B₂ ending in B, Ta at 0.4 Å, Ta at 1.3 Å, B at 1.7 Å, which ranks 0.90 J/m² behind: contact potential +0.61 eV and work of separation 3.86 J/m², with a bare work function of 4.62 eV for Ta₃B₂ and Si–B nearest across (its joined cell's furthest atom, of Si, moved 0.73 Å)"], "bonding": "shortest distance across 2.01 Å (Si–B, the film's atom first); contacts within 1.17 times their covalent radii and 0.7 Å of both atoms' shortest: Si–B 9.1 per nm² at 2.01–2.27 Å, Co–B 1.6 per nm² at 2.08–2.19 Å, Si–Ta 31.3 per nm² at 2.37–3.02 Å, Co–Ta 14.0 per nm² at 2.52–3.21 Å", "structure": {"cell_A": [[6.56, 0.0, 0.0], [0.0, 18.507, 0.0], [0.0, 0.0, 38.4]], "symbols": "B Ta Ta B Ta B Ta Ta B Ta B Ta Ta B Ta B Ta Ta B Ta B Ta Ta B Ta B Ta Ta B Ta B Ta Ta B Ta B Ta Ta B Ta B Ta Ta B Ta B Ta Ta B Ta B Ta Ta B Ta B Ta Ta B Ta B Ta Ta B Ta B Ta Ta B Ta B Ta Ta B Ta B Ta Ta B Ta B Ta Ta B Ta B Ta Ta B Ta B Ta Ta B Ta B Ta Ta B Ta B Ta Ta B Ta B Ta Ta B Ta B Ta Ta B Ta B Ta Ta B Ta Si Co Si Si Co Si Si Co Si Si Co Si Si Co Si Si Co Si Si Co Si Si Co Si Si Co Si Si Co Si Si Co Si Si Co Si Si Co Si Si Co Si Si Co Si Si Co Si Si Co Si Si Co Si Si Co Si Si Co Si Si Co Si Si Co Si Si Co Si Si Co Si Si Co Si Si Co Si Si Co Si Si Co Si Si Co Si Si Co Si Si Co Si Si Co Si Si Co Si Si Co Si Si Co Si Si Co Si Si Co Si Si Co Si Si Co Si Si Co Si", "substrate_atoms": 120, "positions_from_the_learned_potential_A": [[6.56, 2.49, 7.54], [1.64, 4.1, 7.74], [1.64, 1.07, 8.51], [6.56, 5.46, 9.02], [6.56, 3.09, 9.72], [6.56, 0.67, 10.29], [1.64, 5.09, 10.77], [1.64, 1.97, 11.65], [6.56, 3.76, 12.1], [0.0, 0.0, 12.75], [0.0, 2.41, 13.42], [1.64, 4.17, 13.84], [1.64, 1.09, 14.73], [0.01, 5.5, 15.16], [0.01, 3.05, 15.81], [6.56, 0.66, 16.54], [1.64, 5.08, 16.88], [1.64, 1.91, 17.79], [0.01, 3.73, 18.01], [6.56, 18.35, 19.09], [6.56, 8.66, 7.54], [1.64, 10.27, 7.74], [1.64, 7.24, 8.51], [6.56, 11.63, 9.02], [6.56, 9.26, 9.72], [6.56, 6.84, 10.29], [1.64, 11.26, 10.77], [1.64, 8.14, 11.65], [6.56, 9.93, 12.1], [0.0, 6.17, 12.75], [0.0, 8.58, 13.42], [1.64, 10.34, 13.85], [1.64, 7.26, 14.76], [0.01, 11.68, 15.14], [0.0, 9.25, 15.86], [0.01, 6.85, 16.57], [1.63, 11.32, 16.87], [1.64, 8.13, 17.92], [0.03, 10.09, 18.06], [0.01, 6.09, 19.11], [6.56, 14.82, 7.54], [1.64, 16.44, 7.74], [1.64, 13.41, 8.51], [6.56, 17.8, 9.02], [6.56, 15.43, 9.72], [6.56, 13.01, 10.29], [1.64, 17.43, 10.77], [1.64, 14.31, 11.65], [6.56, 16.1, 12.1], [0.0, 12.34, 12.75], [0.0, 14.75, 13.42], [1.64, 16.52, 13.84], [1.64, 13.45, 14.73], [6.55, 17.83, 15.16], [6.55, 15.42, 15.82], [6.56, 13.05, 16.52], [1.65, 17.45, 16.88], [1.64, 14.33, 17.75], [0.01, 16.15, 18.07], [6.52, 12.42, 19.17], [3.28, 2.49, 7.54], [4.92, 4.1, 7.74], [4.92, 1.07, 8.51], [3.28, 5.46, 9.02], [3.28, 3.09, 9.72], [3.28, 0.67, 10.29], [4.92, 5.09, 10.77], [4.92, 1.97, 11.65], [3.28, 3.76, 12.1], [3.28, 0.0, 12.75], [3.28, 2.41, 13.42], [4.92, 4.17, 13.84], [4.92, 1.09, 14.74], [3.28, 5.49, 15.16], [3.28, 3.05, 15.82], [3.28, 0.67, 16.52], [4.94, 5.07, 16.87], [4.91, 1.93, 17.8], [3.3, 3.7, 18.08], [3.24, 0.04, 19.22], [3.28, 8.66, 7.54], [4.92, 10.27, 7.74], [4.92, 7.24, 8.51], [3.28, 11.63, 9.02], [3.28, 9.26, 9.72], [3.28, 6.84, 10.29], [4.92, 11.26, 10.77], [4.92, 8.14, 11.65], [3.28, 9.93, 12.1], [3.28, 6.17, 12.75], [3.28, 8.58, 13.42], [4.92, 10.34, 13.85], [4.92, 7.26, 14.77], [3.27, 11.67, 15.14], [3.27, 9.24, 15.85], [3.28, 6.83, 16.57], [4.92, 11.31, 16.83], [4.91, 8.1, 17.87], [3.24, 9.98, 18.05], [3.34, 5.86, 18.98], [3.28, 14.82, 7.54], [4.92, 16.44, 7.74], [4.92, 13.41, 8.51], [3.28, 17.8, 9.02], [3.28, 15.43, 9.72], [3.28, 13.01, 10.29], [4.92, 17.43, 10.77], [4.92, 14.31, 11.65], [3.28, 16.1, 12.1], [3.28, 12.34, 12.75], [3.28, 14.75, 13.42], [4.92, 16.52, 13.84], [4.92, 13.44, 14.73], [3.28, 17.84, 15.16], [3.29, 15.42, 15.82], [3.28, 13.04, 16.53], [4.9, 17.45, 16.9], [4.92, 14.33, 17.79], [3.29, 16.18, 18.08], [3.3, 12.33, 19.04], [3.44, 16.13, 30.86], [1.27, 16.13, 30.23], [2.38, 17.98, 29.45], [1.26, 16.13, 27.93], [2.37, 17.98, 27.15], [3.49, 16.13, 26.38], [2.4, 17.97, 24.86], [3.49, 16.12, 24.05], [1.34, 16.15, 23.25], [3.55, 16.16, 21.77], [0.12, 15.11, 19.87], [1.75, 16.48, 19.38], [3.44, 1.33, 30.86], [1.27, 1.33, 30.23], [2.38, 3.18, 29.45], [1.26, 1.33, 27.93], [2.37, 3.18, 27.15], [3.49, 1.33, 26.38], [2.37, 3.16, 24.86], [3.48, 1.33, 24.03], [1.33, 1.35, 23.23], [3.39, 1.22, 21.78], [1.32, 1.4, 20.79], [1.53, 3.91, 19.34], [0.16, 17.98, 30.86], [4.55, 17.98, 30.23], [5.66, 1.33, 29.45], [4.54, 17.98, 27.93], [5.65, 1.32, 27.15], [0.21, 17.98, 26.38], [5.65, 1.3, 24.87], [0.26, 18.0, 24.06], [4.63, 17.98, 23.34], [0.39, 18.01, 21.78], [4.75, 17.97, 21.1], [5.44, 1.69, 20.45], [3.44, 5.03, 30.86], [1.27, 5.03, 30.23], [2.38, 6.88, 29.45], [1.26, 5.03, 27.93], [2.37, 6.88, 27.15], [3.49, 5.03, 26.38], [2.38, 6.85, 24.86], [3.53, 4.99, 24.04], [1.34, 5.01, 23.39], [3.61, 4.9, 21.74], [1.45, 5.07, 21.15], [2.22, 7.2, 20.58], [0.16, 3.18, 30.86], [4.55, 3.18, 30.23], [5.66, 5.03, 29.45], [4.54, 3.18, 27.93], [5.65, 5.03, 27.15], [0.21, 3.18, 26.38], [5.67, 5.01, 24.88], [0.18, 3.14, 24.05], [4.59, 3.14, 23.34], [0.35, 3.21, 21.81], [3.38, 2.97, 20.18], [5.12, 4.04, 19.4], [3.44, 8.73, 30.86], [1.27, 8.73, 30.23], [2.38, 10.58, 29.45], [1.26, 8.73, 27.93], [2.37, 10.58, 27.15], [3.49, 8.73, 26.38], [2.37, 10.59, 24.89], [3.48, 8.71, 24.14], [1.29, 8.74, 23.43], [3.5, 8.76, 21.91], [1.26, 9.01, 21.18], [1.65, 10.34, 19.41], [0.16, 6.88, 30.86], [4.55, 6.88, 30.23], [5.66, 8.73, 29.45], [4.54, 6.88, 27.93], [5.65, 8.73, 27.15], [0.21, 6.88, 26.38], [5.65, 8.71, 24.88], [0.19, 6.86, 24.09], [4.57, 6.87, 23.31], [0.14, 6.82, 21.87], [4.55, 6.9, 20.97], [5.72, 8.66, 20.48], [3.44, 12.43, 30.86], [1.27, 12.43, 30.23], [2.38, 14.28, 29.45], [1.26, 12.43, 27.93], [2.37, 14.28, 27.15], [3.49, 12.43, 26.38], [2.36, 14.31, 24.87], [3.51, 12.5, 24.13], [1.35, 12.39, 23.39], [3.55, 12.58, 21.9], [1.56, 11.89, 21.12], [2.15, 14.14, 20.39], [0.16, 10.58, 30.86], [4.55, 10.58, 30.23], [5.66, 12.43, 29.45], [4.54, 10.58, 27.93], [5.65, 12.43, 27.15], [0.21, 10.58, 26.38], [5.67, 12.48, 24.87], [0.18, 10.59, 24.13], [4.55, 10.59, 23.47], [6.46, 10.68, 21.89], [4.35, 10.69, 21.21], [4.88, 10.36, 19.16], [0.16, 14.28, 30.86], [4.55, 14.28, 30.23], [5.66, 16.13, 29.45], [4.54, 14.28, 27.93], [5.65, 16.13, 27.15], [0.21, 14.28, 26.38], [5.68, 16.14, 24.84], [0.23, 14.29, 23.95], [4.62, 14.33, 23.25], [0.1, 13.86, 21.73], [4.51, 14.29, 20.8], [4.82, 16.34, 19.51]], "relaxed_positions_A": [[6.56, 2.49, 7.54], [1.64, 4.1, 7.74], [1.64, 1.07, 8.51], [6.56, 5.46, 9.02], [6.56, 3.09, 9.72], [6.56, 0.67, 10.29], [1.64, 5.09, 10.77], [1.64, 1.97, 11.65], [6.56, 3.76, 12.1], [0.0, 0.0, 12.75], [0.0, 2.41, 13.42], [1.64, 4.17, 13.84], [1.64, 1.08, 14.72], [0.0, 5.49, 15.16], [0.0, 3.04, 15.81], [6.55, 0.66, 16.54], [1.64, 5.08, 16.89], [1.64, 1.89, 17.79], [0.01, 3.74, 18.03], [6.56, 18.36, 19.11], [6.56, 8.66, 7.54], [1.64, 10.27, 7.74], [1.64, 7.24, 8.51], [6.56, 11.63, 9.02], [6.56, 9.26, 9.72], [6.56, 6.84, 10.29], [1.64, 11.26, 10.77], [1.64, 8.14, 11.65], [6.56, 9.93, 12.1], [0.0, 6.17, 12.75], [0.0, 8.58, 13.42], [1.64, 10.34, 13.85], [1.64, 7.25, 14.76], [0.0, 11.67, 15.15], [0.0, 9.24, 15.87], [0.01, 6.84, 16.58], [1.64, 11.32, 16.89], [1.65, 8.12, 17.95], [0.03, 10.09, 18.11], [0.01, 6.09, 19.17], [6.56, 14.82, 7.54], [1.64, 16.44, 7.74], [1.64, 13.41, 8.51], [6.56, 17.8, 9.02], [6.56, 15.43, 9.72], [6.56, 13.01, 10.29], [1.64, 17.43, 10.77], [1.64, 14.31, 11.65], [6.56, 16.1, 12.1], [0.0, 12.34, 12.75], [0.0, 14.75, 13.42], [1.64, 16.51, 13.83], [1.64, 13.43, 14.73], [6.55, 17.82, 15.16], [6.55, 15.42, 15.82], [6.55, 13.05, 16.53], [1.64, 17.46, 16.87], [1.64, 14.31, 17.76], [-0.0, 16.15, 18.11], [6.52, 12.42, 19.19], [3.28, 2.49, 7.54], [4.92, 4.1, 7.74], [4.92, 1.07, 8.51], [3.28, 5.46, 9.02], [3.28, 3.09, 9.72], [3.28, 0.67, 10.29], [4.92, 5.09, 10.77], [4.92, 1.97, 11.65], [3.28, 3.76, 12.1], [3.28, 0.0, 12.75], [3.28, 2.41, 13.42], [4.92, 4.17, 13.83], [4.92, 1.08, 14.72], [3.28, 5.48, 15.16], [3.28, 3.04, 15.82], [3.28, 0.67, 16.52], [4.93, 5.08, 16.87], [4.91, 1.92, 17.8], [3.29, 3.69, 18.09], [3.24, 0.04, 19.21], [3.28, 8.66, 7.54], [4.92, 10.27, 7.74], [4.92, 7.24, 8.51], [3.28, 11.63, 9.02], [3.28, 9.26, 9.72], [3.28, 6.84, 10.29], [4.92, 11.26, 10.77], [4.92, 8.14, 11.65], [3.28, 9.93, 12.1], [3.28, 6.17, 12.75], [3.28, 8.58, 13.42], [4.92, 10.33, 13.85], [4.92, 7.25, 14.77], [3.27, 11.66, 15.15], [3.27, 9.23, 15.85], [3.27, 6.83, 16.6], [4.91, 11.32, 16.84], [4.92, 8.08, 17.87], [3.24, 9.97, 18.08], [3.33, 5.84, 19.02], [3.28, 14.82, 7.54], [4.92, 16.44, 7.74], [4.92, 13.41, 8.51], [3.28, 17.8, 9.02], [3.28, 15.43, 9.72], [3.28, 13.01, 10.29], [4.92, 17.43, 10.77], [4.92, 14.31, 11.65], [3.28, 16.1, 12.1], [3.28, 12.34, 12.75], [3.28, 14.75, 13.42], [4.92, 16.51, 13.84], [4.92, 13.43, 14.73], [3.28, 17.83, 15.16], [3.29, 15.42, 15.83], [3.28, 13.03, 16.54], [4.91, 17.46, 16.91], [4.92, 14.31, 17.81], [3.28, 16.19, 18.1], [3.31, 12.33, 19.06], [3.47, 16.15, 30.92], [1.3, 16.14, 30.3], [2.4, 17.99, 29.51], [1.29, 16.14, 28.0], [2.4, 17.99, 27.22], [3.51, 16.14, 26.44], [2.42, 17.99, 24.92], [3.52, 16.14, 24.12], [1.4, 16.16, 23.29], [3.57, 16.16, 21.84], [0.14, 15.09, 19.89], [1.74, 16.48, 19.41], [3.47, 1.34, 30.92], [1.3, 1.34, 30.3], [2.4, 3.19, 29.51], [1.29, 1.34, 28.0], [2.4, 3.19, 27.22], [3.51, 1.34, 26.44], [2.39, 3.17, 24.93], [3.5, 1.35, 24.07], [1.35, 1.36, 23.28], [3.38, 1.22, 21.79], [1.29, 1.46, 20.8], [1.5, 3.87, 19.38], [0.19, 18.0, 30.92], [4.58, 17.99, 30.3], [5.68, 1.34, 29.51], [4.57, 17.99, 28.0], [5.68, 1.34, 27.22], [0.23, 17.99, 26.44], [5.68, 1.31, 24.93], [0.28, 18.0, 24.06], [4.65, 17.99, 23.39], [0.36, 18.09, 21.8], [4.75, 17.98, 21.14], [5.4, 1.69, 20.44], [3.47, 5.04, 30.92], [1.3, 5.04, 30.3], [2.4, 6.89, 29.51], [1.29, 5.04, 28.0], [2.4, 6.89, 27.22], [3.51, 5.04, 26.44], [2.4, 6.85, 24.92], [3.55, 5.0, 24.11], [1.37, 5.04, 23.42], [3.59, 4.94, 21.81], [1.48, 5.09, 21.16], [2.25, 7.25, 20.58], [0.19, 3.19, 30.92], [4.58, 3.19, 30.3], [5.68, 5.04, 29.51], [4.57, 3.19, 28.0], [5.68, 5.04, 27.22], [0.23, 3.19, 26.44], [5.69, 5.02, 24.94], [0.22, 3.16, 24.1], [4.63, 3.16, 23.4], [0.37, 3.24, 21.87], [3.4, 2.95, 20.15], [5.12, 4.03, 19.42], [3.47, 8.74, 30.92], [1.3, 8.74, 30.3], [2.4, 10.59, 29.51], [1.29, 8.74, 28.0], [2.4, 10.59, 27.22], [3.51, 8.74, 26.44], [2.4, 10.61, 24.94], [3.49, 8.72, 24.19], [1.31, 8.75, 23.5], [3.52, 8.79, 21.95], [1.28, 9.0, 21.24], [1.67, 10.35, 19.48], [0.19, 6.89, 30.92], [4.58, 6.89, 30.3], [5.68, 8.74, 29.51], [4.57, 6.89, 28.0], [5.68, 8.74, 27.22], [0.23, 6.89, 26.44], [5.67, 8.72, 24.94], [0.21, 6.87, 24.15], [4.6, 6.89, 23.36], [0.19, 6.84, 21.92], [4.57, 6.9, 21.01], [5.75, 8.65, 20.51], [3.47, 12.44, 30.92], [1.3, 12.44, 30.3], [2.4, 14.29, 29.51], [1.29, 12.44, 28.0], [2.4, 14.29, 27.22], [3.51, 12.44, 26.44], [2.37, 14.33, 24.93], [3.52, 12.52, 24.17], [1.37, 12.41, 23.43], [3.56, 12.57, 21.92], [1.52, 11.96, 21.16], [2.14, 14.12, 20.39], [0.19, 10.59, 30.92], [4.58, 10.59, 30.3], [5.68, 12.44, 29.51], [4.57, 10.59, 28.0], [5.68, 12.44, 27.22], [0.23, 10.59, 26.44], [5.69, 12.5, 24.93], [0.21, 10.61, 24.2], [4.58, 10.61, 23.51], [6.51, 10.66, 21.95], [4.43, 10.69, 21.23], [4.88, 10.34, 19.19], [0.19, 14.29, 30.92], [4.58, 14.29, 30.3], [5.68, 16.14, 29.51], [4.57, 14.29, 28.0], [5.68, 16.14, 27.22], [0.23, 14.29, 26.44], [5.71, 16.14, 24.91], [0.25, 14.31, 23.99], [4.63, 14.33, 23.29], [0.09, 13.86, 21.76], [4.49, 14.3, 20.81], [4.81, 16.34, 19.54]], "largest_force_eV_per_A": 0.069}, "notes_on_the_results": {"warnings": ["The joined cell has rearranged, moving an atom of Si in CoSi₂ by 2.5 Å, and another search could end elsewhere.", "The crystals have begun to react or mix, and the values include that. These atoms have lost at least half of their shortest bonds to their own crystal, and are bonded to the other: 2 Si of CoSi₂ (from Co to B)."]}, "run_times": ["structure search with the learned potential PET-MAD and D3 (240 atoms): 622 s on 16 vCPUs (Intel Xeon).", "r²SCAN+rVV10 relaxation of a slab in our DFT code, 7 runs (120 to 240 atoms): 107 to 1,463 s each on 16 vCPUs (AMD EPYC, Intel Xeon).", "r²SCAN+rVV10 single point of a slab in our DFT code, 3 runs (240 atoms): 247 to 518 s each on 60 vCPUs (AMD EPYC, Intel Xeon).", "r²SCAN+rVV10 single point of a slab in our DFT code, 4 runs (120 atoms): 51 to 114 s each on 16 vCPUs (AMD EPYC, Intel Xeon)."]}